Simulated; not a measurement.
{"formula": "Sr4ScIn5", "space_group": "P4/mmm", "property": "optical response and colour of a metal", "method": {"name": "r²SCAN", "program": "dft", "known_error": "In our tests on 21 metals, its reflectance near 633 nm missed the measured one by 4 percentage points in the median, but by 19 to 28 in copper, TiN and AuAl₂, and in an earlier test by 38 in VN."}, "notes": ["The spectrum is that of independent particles, without local fields or spin–orbit coupling. The free electrons' damping isn't calculated, but taken as 0.1 eV. The transitions between bands are smeared by 0.1 eV, and their lifetimes, which would smooth peaks and dips, are left out.", "A reflectance is a flat surface's at normal incidence, and the colour is that of its mirror reflection in daylight. They and ε are means over polarisations. The film is free-standing and has that mean ε, and the sunlight is AM1.5G. The sphere is far smaller than the wavelength, and a value for a range is a mean over photon energy.", "The lowest plasmon is taken as the first energy at which ε₁ rises through zero with an ε₂ under 2, or under 5 if that zero is sharp. The strongest peak of energy loss can lie far higher. Over 8 eV ε₁ often grazes zero, so the plasmon can be many eV wide, and another zero could have counted. Its energy hasn't been tested against measurement."], "values": {"unscreened_plasma_energy_of_free_electrons_eV": 4.43, "least_unscreened_plasma_energy_over_polarisations_eV": 3.42, "polarisation_of_plasmon_and_onset": "across c", "lowest_plasmon_eV": 10.57, "interband_onset_eV": null, "reflectance_percent": {"450 nm": 54, "550 nm": 58, "633 nm": 60, "650 nm": 60}, "permittivity_at_633_nm": {"ε1": -6.7, "ε2": 15}, "interband_ε2": {"0.5 eV": 72, "0.75 eV": 27, "1 eV": 18, "1.25 eV": 18, "1.5 eV": 17, "2 eV": 14, "3 eV": 7.5, "5 eV": 4.6}, "plasmonic_quality_−ε1/ε2_at_633_nm": 0.46, "colour_CIELAB": {"L*": 80, "a*": 2, "b*": 3, "C*": 3}, "sunlight_absorbed_by_an_opaque_piece_percent": 38, "daylight_through_a_10_nm_film_percent": 33, "width_of_hyperbolic_range_eV": 0.0, "absorption_of_a_small_sphere_in_water_um2_per_um3": {"400 to 700 nm": 25, "700 to 1350 nm": 7.0}, "mean_interband_ε2_from_800_to_2500_nm": 25}, "structure": {"cell": {"a": 3.887, "c": 20.376}, "sites": [["Sr", "2g", 0, 0, 0.1848], ["Sr", "2g", 0, 0, 0.3952], ["Sc", "1a", 0, 0, 0], ["In", "1d", 0.5, 0.5, 0.5], ["In", "2h", 0.5, 0.5, 0.0759], ["In", "2h", 0.5, 0.5, 0.2912]], "relaxed_in": "r²SCAN", "starting_structure": "a calculated one from the Alexandria database"}, "ground_state": {"method": "r²SCAN", "program": "dft", "energy_above_hull_meV_per_atom": 46, "magnetic_order": "none"}, "notes_on_the_results": {"notes": ["The free electrons' plasma energy is 4.43 eV (4.9 across c and 3.4 along c). The plasmon is given for light polarised across c, where the crystal conducts best. With the transitions between bands, the lowest plasmon lies at 10.57 eV, where that polarisation's ε₁ rises through zero and ε₂, with the free electrons' part, is 0.33.", "For light polarised across c, the ε₂ of the transitions between bands is already over 1 at 0.3 eV, the lowest energy that is looked at, so no onset is given. A clear window, in which it stays under 1 just above the plasmon, is looked for only where the plasmon lies under 5 eV.", "At 633 nm, depending on the polarisation, it reflects 59% across c and 63% along c, a contrast of 5 points by the unrounded values.", "The absorption of a small sphere of it in water has no strong, clear peak between 0.5 and 5 eV, but rises to 101 μm² per μm³ by 5 eV. The sphere's plasmon needs ε₁ near −3.5 and a small ε₂."]}, "run_times": {"this_property": ["r²SCAN single point with independent-particle optics (10 atoms, 256 k-points, 128-point k-mesh for the optics, 170 bands, k·p interpolation between the k-points): 2.2 min on 4 vCPUs (AMD EPYC)."]}}